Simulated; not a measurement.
{"formula": "GaCr5S8", "space_group": "Cm", "property": "infrared spectrum", "method": {"name": "r²SCAN, from the harmonic vibrations at Γ and the Born charges, with those charges from Berry phases, and with the electronic permittivity in HSE06", "program": "dft", "known_error": "In our tests of r²SCAN on 200 measured infrared and Raman lines of 41 crystals, half of the frequencies were within 1.6% and nine in ten within 7%, soft ones worst, but no intensity was compared with a measurement; none of those tests was on a magnet."}, "notes": ["In our tests HSE06's electronic permittivity was 5% below the measured one in MnO, and 7 to 25% below PBEsol+U's in four oxides.", "By symmetry, the optical modes are 26A′ + 13A″, seen in both Raman and infrared spectra.", "Only a few kinds of bond are examined in naming a mode's motion, so it may also stretch others.", "The lines are at their harmonic, transverse frequencies, and a negative one is imaginary. Stability away from Γ wasn't calculated. Intensities are areas, averaged over directions and for a mole of the formula as it's written. A relative one has the largest as 100. Brackets give the direction of the field that is absorbed. Only the main shares of the kinetic energy are given.", "The remaining notes are on the crystal's structure and ground state.", "r²SCAN can choose the wrong magnetic order, or give one to a crystal that really has none."], "caution": "Some of these results are doubtful; see the notes after them.", "structure": {"cell": {"a": 17.942, "b": 3.461, "c": 8.553, "beta": 105.23}, "sites": [["Ga", "2a", 0, 0, 0], ["Cr", "2a", 0.1194, 0, 0.4373], ["Cr", "2a", 0.1629, 0, 0.793], ["Cr", "2a", 0.455, 0, 0.4566], ["Cr", "2a", 0.7523, 0, 0.12], ["Cr", "2a", 0.8043, 0, 0.4829], ["S", "2a", 0.0339, 0, 0.6059], ["S", "2a", 0.2219, 0, 0.3024], ["S", "2a", 0.2874, 0, 0.9673], ["S", "2a", 0.3752, 0, 0.6387], ["S", "2a", 0.5442, 0, 0.2832], ["S", "2a", 0.6254, 0, 0.947], ["S", "2a", 0.6985, 0, 0.6174], ["S", "2a", 0.8823, 0, 0.2986]], "relaxed_in": "r²SCAN", "starting_structure": "a guess, made by putting other elements into another crystal's structure, and relaxing or resizing it with learned potentials"}, "values": {"infrared_active_lines": 39, "strongest_line_cm-1": null, "as_calculated_for_the_unstable_structure": {"strongest_line_cm-1": 289, "its_intensity_km_per_mol": 780, "total_intensity_km_per_mol": 4925, "highest_polar_longitudinal_frequency_cm-1": 397, "lines": [{"frequency_cm-1": -50, "symmetry": "A″ (∥ b)", "relative_intensity": 14, "raman_active": true, "kinetic_energy": "Ga 88%"}, {"frequency_cm-1": 41, "symmetry": "A′ (⊥ b)", "relative_intensity": 20, "raman_active": true, "kinetic_energy": "Ga 85%"}, {"frequency_cm-1": 62, "symmetry": "A′ (⊥ b)", "relative_intensity": 6, "raman_active": true, "kinetic_energy": "Ga 85%"}, {"frequency_cm-1": 102, "symmetry": "A′ (⊥ b)", "relative_intensity": 4, "raman_active": true, "kinetic_energy": "S 50%, Cr 49%"}, {"frequency_cm-1": 107, "symmetry": "A″ (∥ b)", "relative_intensity": 1, "raman_active": true, "kinetic_energy": "Cr 57%, S 43%"}, {"frequency_cm-1": 115, "symmetry": "A″ (∥ b)", "relative_intensity": 0, "raman_active": true, "kinetic_energy": "Cr 61%, S 39%"}, {"frequency_cm-1": 120, "symmetry": "A′ (⊥ b)", "relative_intensity": 1, "raman_active": true, "kinetic_energy": "Cr 50%, S 48%"}, {"frequency_cm-1": 137, "symmetry": "A″ (∥ b)", "relative_intensity": 0, "raman_active": true, "kinetic_energy": "Cr 62%, S 38%"}, {"frequency_cm-1": 148, "symmetry": "A′ (⊥ b)", "relative_intensity": 0, "raman_active": true, "kinetic_energy": "Cr 61%, S 38%"}, {"frequency_cm-1": 151, "symmetry": "A″ (∥ b)", "relative_intensity": 2, "raman_active": true, "kinetic_energy": "Cr 61%, S 39%"}, {"frequency_cm-1": 158, "symmetry": "A′ (⊥ b)", "relative_intensity": 8, "raman_active": true, "kinetic_energy": "Cr 54%, S 45%"}, {"frequency_cm-1": 165, "symmetry": "A′ (⊥ b)", "relative_intensity": 1, "raman_active": true, "kinetic_energy": "Cr 51%, S 49%"}, {"frequency_cm-1": 185, "symmetry": "A′ (⊥ b)", "relative_intensity": 0, "raman_active": true, "kinetic_energy": "Cr 61%, S 39%"}, {"frequency_cm-1": 199, "symmetry": "A′ (⊥ b)", "relative_intensity": 1, "raman_active": true, "kinetic_energy": "Cr 60%, S 40%"}, {"frequency_cm-1": 206, "symmetry": "A′ (⊥ b)", "relative_intensity": 3, "raman_active": true, "kinetic_energy": "Cr 55%, S 44%"}, {"frequency_cm-1": 252, "symmetry": "A′ (⊥ b)", "relative_intensity": 10, "raman_active": true, "kinetic_energy": "S 81%, Cr 19%"}, {"frequency_cm-1": 255, "symmetry": "A″ (∥ b)", "relative_intensity": 30, "raman_active": true, "kinetic_energy": "S 95%", "motion": "stretches Cr–S"}, {"frequency_cm-1": 260, "symmetry": "A′ (⊥ b)", "relative_intensity": 30, "raman_active": true, "kinetic_energy": "S 79%, Cr 21%", "motion": "stretches Cr–S"}, {"frequency_cm-1": 261, "symmetry": "A″ (∥ b)", "relative_intensity": 0, "raman_active": true, "kinetic_energy": "S 99%", "motion": "stretches Cr–S"}, {"frequency_cm-1": 278, "symmetry": "A′ (⊥ b)", "relative_intensity": 2, "raman_active": true, "kinetic_energy": "S 86%"}, {"frequency_cm-1": 281, "symmetry": "A″ (∥ b)", "relative_intensity": 0, "raman_active": true, "kinetic_energy": "S 99%"}, {"frequency_cm-1": 289, "symmetry": "A″ (∥ b)", "relative_intensity": 100, "raman_active": true, "kinetic_energy": "S 58%, Cr 42%", "motion": "stretches Cr–S"}, {"frequency_cm-1": 291, "symmetry": "A″ (∥ b)", "relative_intensity": 2, "raman_active": true, "kinetic_energy": "S 65%, Cr 35%", "motion": "stretches Cr–S"}, {"frequency_cm-1": 293, "symmetry": "A′ (⊥ b)", "relative_intensity": 6, "raman_active": true, "kinetic_energy": "S 57%, Cr 42%", "motion": "stretches Cr–S"}, {"frequency_cm-1": 298, "symmetry": "A′ (⊥ b)", "relative_intensity": 3, "raman_active": true, "kinetic_energy": "S 85%"}, {"frequency_cm-1": 308, "symmetry": "A′ (⊥ b)", "relative_intensity": 5, "raman_active": true, "kinetic_energy": "S 83%, Cr 17%"}, {"frequency_cm-1": 309, "symmetry": "A″ (∥ b)", "relative_intensity": 63, "raman_active": true, "kinetic_energy": "S 62%, Cr 38%", "motion": "stretches Cr–S"}, {"frequency_cm-1": 311, "symmetry": "A″ (∥ b)", "relative_intensity": 8, "raman_active": true, "kinetic_energy": "S 61%, Cr 39%", "motion": "stretches Cr–S"}, {"frequency_cm-1": 311, "symmetry": "A′ (⊥ b)", "relative_intensity": 10, "raman_active": true, "kinetic_energy": "S 72%, Cr 28%", "motion": "stretches Cr–S"}, {"frequency_cm-1": 316, "symmetry": "A′ (⊥ b)", "relative_intensity": 47, "raman_active": true, "kinetic_energy": "S 64%, Cr 36%", "motion": "stretches Cr–S"}, {"frequency_cm-1": 323, "symmetry": "A′ (⊥ b)", "relative_intensity": 15, "raman_active": true, "kinetic_energy": "S 76%, Cr 24%", "motion": "stretches Cr–S"}, {"frequency_cm-1": 337, "symmetry": "A′ (⊥ b)", "relative_intensity": 37, "raman_active": true, "kinetic_energy": "S 74%, Cr 26%", "motion": "stretches Cr–S"}, {"frequency_cm-1": 341, "symmetry": "A′ (⊥ b)", "relative_intensity": 34, "raman_active": true, "kinetic_energy": "S 71%, Cr 29%", "motion": "stretches Cr–S"}, {"frequency_cm-1": 345, "symmetry": "A′ (⊥ b)", "relative_intensity": 0, "raman_active": true, "kinetic_energy": "S 58%, Cr 42%", "motion": "stretches Cr–S"}, {"frequency_cm-1": 351, "symmetry": "A″ (∥ b)", "relative_intensity": 58, "raman_active": true, "kinetic_energy": "S 53%, Cr 47%", "motion": "stretches Cr–S"}, {"frequency_cm-1": 356, "symmetry": "A′ (⊥ b)", "relative_intensity": 66, "raman_active": true, "kinetic_energy": "S 60%, Cr 40%", "motion": "stretches Cr–S"}, {"frequency_cm-1": 366, "symmetry": "A′ (⊥ b)", "relative_intensity": 20, "raman_active": true, "kinetic_energy": "S 56%, Cr 44%", "motion": "stretches Cr–S"}, {"frequency_cm-1": 375, "symmetry": "A′ (⊥ b)", "relative_intensity": 15, "raman_active": true, "kinetic_energy": "S 75%, Cr 25%", "motion": "stretches Cr–S"}, {"frequency_cm-1": 386, "symmetry": "A′ (⊥ b)", "relative_intensity": 7, "raman_active": true, "kinetic_energy": "S 66%, Cr 34%", "motion": "stretches Cr–S"}]}}, "ground_state": {"method": "r²SCAN", "program": "dft", "energy_above_hull_meV_per_atom": 65, "magnetic_order": "ferrimagnetic"}, "notes_on_the_results": {"notes": ["No line or strength counts as a value, since the structure is unstable.", "The Born charges, as means over directions and each element's atoms, are 2.37 for Ga, 2.45 for Cr and −1.83 for S. A line's dipole needn't follow from the mean Born charges, since their principal values run from 1.79 to 2.90 for Ga, from 1.08 to 3.79 for Cr and from −3.12 to −0.77 for S.", "An imaginary frequency means that in r²SCAN the crystal would distort along that vibration. Moving the atoms along the vibration at 50i cm⁻¹ would lower the space group to P1.", "The remaining notes are on the crystal's structure and ground state.", "The crystal's relaxation moved far from the starting structure.", "The crystal's relaxation began in space group C2/m with 14 atoms in the primitive cell, and didn't keep that symmetry.", "The crystal lies 65 meV per atom above another structure of this formula, one built by analogy with a form of CuGaCr₄S₈, in space group F-43m.", "Without a U, the gap in r²SCAN of a compound with moments on an open d shell can be several times too narrow."]}, "run_times": {"this_property": ["r²SCAN finite-difference Γ-point phonons with their ground state (14 atoms, 96 k-points, spin-polarised): 17 min on 16 vCPUs (Intel Xeon).", "r²SCAN single point with Berry-phase polarisation, 57 runs (14 atoms, 605 k-points, spin-polarised): 52 s to 4.3 min each on 16 vCPUs, summing to 1.7 h.", "HSE06 single point (14 atoms, 40 k-points, spin-polarised): 2.3 min on 16 vCPUs (Intel Xeon).", "HSE06 DFPT permittivity and Born charges with their ground state (14 atoms, 40 k-points, further k-points of its own for the field's response, spin-polarised): 17 min on 32 vCPUs (Intel Xeon).", "Together these used 42 vCPU-hours."]}}